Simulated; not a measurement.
{"title": "A matched pair for the selective deposition of HfO₂: Hf(NMe₂)₄, with tBuCOOH as the inhibitor, on Ru(0001) and on Si₃N₄", "precursor": "Hf(NMe₂)₄ [tetrakis(dimethylamido)hafnium]", "inhibitor": "tBuCOOH [pivalic acid]", "co-reactant": "H₂O [water]", "method": "Plane-wave PAW DFT, on periodic slabs. Learned potentials quenched any glass and proposed the poses and paths, and r²SCAN+rVV10 refined the lowest, so it gives the structures, bond lengths and charges. The other functionals' energies are single points on those structures, with hybrids only where the slab has a gap. A lower pose or path may exist, and only a few sorts of first reaction were searched. On a layer those were up to three sorts at what is left of the surface, and one attack on the inhibitor.", "known_errors": "Such calculations failed our test of whether they predict a measured selectivity. A kinetic rule, which we fixed beforehand, turned their energies into a call of growth on one surface, on the other, or with no selectivity. It was right for 22 of 50 published cases (44%), where always saying “no selectivity” is right for 25. Of the 25 selective cases it got 6 and had 3 backwards, and it called 9 of the other 25 selective. Where all the functionals agreed it was right for 19 of 38. On 24 further cases it got 11, as does that same guess. This tests the slabs, the energies and that rule together, and says nothing of any one energy's accuracy. The simpler comparisons of rates that are given here weren't tested themselves, and neither they nor the methods' agreement should be read as a forecast of whether or where a film grows. Each surface is one small, ideal patch, which is taken to stay as it is. A rate is that of the most reactive site that was found, however scarce, so a face with few such sites can seem as reactive as one with many. Steps, grain boundaries, dirt, later reactions, the precursor's decomposition in the gas and the growth of nuclei are left out, so a ratio of first steps' rates isn't a film's selectivity. This method's transition states missed our check against measurements: r²SCAN+rVV10 put 18 of 19, mostly of small molecules on silicon and metals, lower against the gas than experiments do, and was off by 0.38 eV on average (76% of their mean size, or 3.7 decades in a rate at 250 °C), and rev-vdW-DF2 by 0.30 eV (59%). A second check judged r²SCAN+rVV10's mean errors by pass marks that we fixed beforehand. Its measurements are mostly of small molecules, and its desorptions mostly of weakly bound ones, near 200 K. The 55 free-energy barriers to desorption from metals were 22% off, mostly too high, which passes, but is no better than guessing one value for all (rev-vdW-DF2 was 30% off, mostly too low, and misses). Without Au and Ag r²SCAN+rVV10's error is 32%, which would miss. The 31 on bare oxides and graphite were 18% off, which passes (rev-vdW-DF2 was 29% off, and misses). The 20 prefactors of desorption were 1.5 decades off, mostly too high, which only just passes, but is no better than guessing one value for all. The 16 free-energy barriers to a first reaction on metals were 26% off, mostly too low, which misses (rev-vdW-DF2 was 26% off, mostly too low, and misses). The 14 free-energy barriers to a layer's decomposition on metals were 51% off, mostly too high, which misses, and is no better than guessing one value for all (rev-vdW-DF2 was 50% off, and misses). The worst was four times too high, in a perfect layer that left its fragments no free site, and 3 more layers gave no value. The 10 chances that a precursor reacts at a collision were 4.2 decades off, too high in 8, which misses, and is no better than guessing one value for all (rev-vdW-DF2 was 4.0 decades off, too high in 8, and misses). About half of those references are our estimates from the dose that saturates a face, whereas the calculation is for its best site. The 12 chances that H₂ or CH₄ reacts at a collision with a metal were 1.6 decades off, too high in 12, which passes (rev-vdW-DF2 was 1.0 decades off, too high in 10, and passes). The 43 full layers' densities were 27% off, which misses. On metals the outcome was right for 42 of 43 molecules that react on heating, and 18 of 27 that leave whole, which misses. Another 5 of its slowest cases hadn't ended. No rate was checked for a precursor of Mo, Ru or Hf, on a native oxide, or for any precursor on a layer. The Si₃N₄ slab isn't in its lowest form. The values here count from the slab as it was prepared, unless they say otherwise.", "definitions": "Energies are electronic ones, in eV, with no zero-point term. A binding energy, a top and a reaction energy count from the surface and the molecule apart, and are negative where they lie lower. A reaction's top is its highest saddle, or what stands in for one, and its products may lie higher still. Its barrier is that top above the whole molecule's bound state, as it's given. No barrier was searched between that state and the gas or a path's start, so the desorption barrier is taken as the binding's size. A reaction's values are those of the site where its path was followed, and its product may lie lower at another. A table of the fastest reaction's rates takes each method's own fastest at each temperature. But on a layer each reaction's way in from the gas was followed too, and gives the top where it's the harder step. A layer's loss counts from the intact layer, with any co-reactant apart. It's that of one of the better-held molecules, so a weaker one may go sooner, and the last ones later. A method that has no value for it is given r²SCAN+rVV10's in the fates. Those and the uptakes are a freshly dosed layer's, before any co-reactant. A star marks what is bound to the surface, and ·H a molecule or ligand that has taken up a hydrogen.", "rates": {"about": "Rates are by transition-state theory, from each named method's energies on r²SCAN+rVV10's structures, with a value for each temperature. The spread is the range of the methods' logarithms. rev-vdW-DF2 and optB88-vdW are close kin, so their agreement shows little. Gases are ideal, with their translation, rigid rotation, symmetry number and spin. Calculated vibrations are r²SCAN+rVV10's harmonic ones, of the whole molecule and of the surface's light atoms that it engages. A small imaginary one counts as real, and any under 50 cm⁻¹ is raised to that. Estimated vibrations come from a rule of ours, which turns a gas's rigid motions into soft vibrations and is fitted to calculated ones, so their prefactors are only typical ones. On 919 calculated states, most of them outside that fit, it misses the free energy's thermal part by 12% on average (about 13-fold in a rate at 280 °C), and by far more with bulky ligands, so it's shifted to match a like calculated state where there is one. For a bulky precursor that is bonded or reacting on an insulator's layer, that shift instead comes from fits of ours to how tightly its structure is held, made on about 4,000 calculated states. With each face left out in turn, they miss those states' thermal part by 5% on average (about threefold in a rate at 250 °C). They're less sure in the most crowded states, and at a top that is no saddle. On a conductor's layer the same fits are used, and are less sure, since they were made on insulators. They're corrected there by half of their mean miss on the clean face, for that precursor or else for others. Every site is taken to cover 0.2 nm², to match the calculated one, to ignore its neighbours and to trap each molecule that strikes it while it's empty. Desorption follows from that by detailed balance. “At once” marks a constant over kT/h, about 10¹³ s⁻¹, where this theory fails and no spread is given. A reaction's rate is how fast an unreacted site is converted for good, if that were its only reaction. A product can fall back until its by-product leaves, or until a further step uses it up, which is assumed to take a second. Only the time that a site spends unreacted is counted, so a rate can exceed that step's. A layer's group that leaves as a molecule counts as lost only once it's in the gas. An H atom that splits off an arriving molecule on a metal is assumed not to return. The rate includes the wait for a molecule, so it can't exceed the collisions, and methods that all reach that limit may still differ on the barrier. Tunnelling, other conformers and a weakly bound molecule's free gliding are left out, so the spread isn't the whole error. These are single steps on an ideal face, and not rates of growth.", "celsius": [150, 250, 350], "pressures_Pa": {"precursor": 10, "inhibitor": 100, "co-reactant": 100}}, "surfaces": {"Ru(0001)": {"is": "bare Ru(0001)", "work_function_eV": {"r²SCAN+rVV10": 5.15}}, "Si₃N₄": {"is": "amorphous Si₃N₄ with 4.3 NH₂ and 4.3 NH per nm²", "note": "This is one patch of 1.2 nm² of one glass, whose sites differ from each other and from other patches'. Its top has tetrahedra that share an edge, which may be unusually reactive.", "slab's_band_edges_from_the_vacuum_eV": {"r²SCAN+rVV10": {"highest_filled": -4.53, "lowest_empty": -0.76}, "HSE06-D3(BJ)": {"highest_filled": -5.15, "lowest_empty": -0.75}}}}, "precursor_on_the_clean_surfaces": {"Ru(0001)": {"cell": "1.01 nm², 64 atoms before the gas, 3×3 k-points and 510 eV", "doubts": ["Some of these results are doubtful; see the notes after them."], "whole_molecule": {"held_by": "3 bonds between its Hf and the face's Ru and 3 bonds between its N and the face's Ru", "shortest_distances_Å": {"its Hf to the face's Ru": 2.85, "its N to the face's Ru": 2.22}, "its_most_stretched_bond": "Hf–N, by 5%", "bader_charge_of_the_bound_molecule_e": 0.01, "binding_energy_eV": {"r²SCAN+rVV10": -4.0, "rev-vdW-DF2": -3.24, "optB88-vdW": -3.21, "spread": "0.79 eV (20%)"}, "vibrations": "calculated", "desorption": {"log10_prefactor_per_second_at_250_C": 23.6, "log10_rate_constant_per_second": {"r²SCAN+rVV10": [-23.9, -14.8, -8.6], "rev-vdW-DF2": [-14.8, -7.4, -2.5], "optB88-vdW": [-14.5, -7.2, -2.3], "spread": [9.4, 7.6, 6.3]}}}, "fastest_reaction_by_r²SCAN+rVV10_at_250_C": {"equation": "Hf(NMe₂)₄ → C₈H₂₃HfN₄* + H*, by C–H scission", "doubts": ["Some of these results are doubtful; see the notes after them."], "sort": "scission of one of its C–H bonds", "lengths_at_its_top_Å": {"C–H, parting": 1.52}, "bader_charge_of_the_gas's_atoms_at_its_end_e": -0.48, "reaction_energy_eV": {"r²SCAN+rVV10": -4.51, "rev-vdW-DF2": -3.7, "optB88-vdW": -3.55, "spread": "0.96 eV (21%)"}, "vibrations": "calculated", "log10_prefactor_per_second_at_250_C": 13.1, "notes_on_the_results": {"doubts": ["On its path the molecule comes near its periodic image, so the values include that contact."]}}, "other_reactions": [{"equation": "Hf(NMe₂)₄ → Hf(NMe₂)₃* + NMe₂*", "doubts": ["Some of these results are doubtful; see the notes after them."], "r²SCAN+rVV10": {"reaction_energy_eV": -3.94}, "notes_on_the_results": {"doubts": ["At 250 °C its product mostly falls back.", "On its path the molecule comes near its periodic image, so the values include that contact."]}}], "notes_on_the_results": {"doubts": ["The bound molecule comes within 2.8 Å of its periodic image, so its energy includes that contact."]}}, "Si₃N₄": {"cell": "1.16 nm², 105 atoms before the gas, 1×1 k-points and 510 eV", "doubts": ["Some of these results are doubtful; see the notes after them."], "whole_molecule": {"held_by": "1 bond between its N and the face's Si and 2 bonds between its Hf and the face's N", "shortest_distances_Å": {"its N to the face's Si": 1.94, "its Hf to the face's N": 2.43}, "its_most_stretched_bond": "Hf–N, by 20%", "bader_charge_of_the_bound_molecule_e": -0.08, "binding_energy_eV": {"r²SCAN+rVV10": -1.25, "rev-vdW-DF2": -0.98, "optB88-vdW": -1.29, "HSE06-D3(BJ)": -1.34, "ωB97M-V": -1.46, "spread": "0.48 eV (38%)"}, "vibrations": "calculated", "desorption": {"log10_prefactor_per_second_at_250_C": 23.6, "log10_rate_constant_per_second": {"r²SCAN+rVV10": [10.5, 13.0, "at once"], "rev-vdW-DF2": ["at once", "at once", "at once"], "optB88-vdW": [9.9, 12.6, "at once"], "HSE06-D3(BJ)": [9.3, 12.1, "at once"], "ωB97M-V": [7.9, 10.9, 13.0]}}}, "fastest_reaction_by_r²SCAN+rVV10_at_250_C": {"equation": "N–H* + Hf(NMe₂)₄ → N–Hf(NMe₂)₃* + HNMe₂", "doubts": ["Some of these results are doubtful; see the notes after them."], "sort": "exchange of its NMe₂ with the face's N–H", "lengths_at_its_top_Å": {"N–H, parting": 1.32, "H–N, forming": 1.27, "Hf–N, forming": 2.56}, "reaction_energy_with_the_by_product_in_the_gas_eV": {"r²SCAN+rVV10": -0.33, "rev-vdW-DF2": -0.21, "optB88-vdW": -0.4, "HSE06-D3(BJ)": -0.52, "ωB97M-V": -0.39, "spread": "0.31 eV (94%)"}, "the_same_with_the_product_settled_to_a_lower_form_which_the_rates_do_not_use_eV": {"r²SCAN+rVV10": -1.11, "rev-vdW-DF2": -0.92, "optB88-vdW": -1.14, "HSE06-D3(BJ)": -1.28, "ωB97M-V": -1.27, "spread": "0.36 eV (32%)"}, "desorption_barrier_of_the_by_product_eV": {"r²SCAN+rVV10": 0.65, "rev-vdW-DF2": 0.51, "optB88-vdW": 0.64, "HSE06-D3(BJ)": 0.53, "ωB97M-V": 0.73, "spread": "0.22 eV (34%)"}, "vibrations": "calculated", "log10_prefactor_per_second_at_250_C": 13.1, "notes_on_the_results": {"doubts": ["A neighbouring proton served, and at the path's end its group hasn't got the reacting group's own in return.", "On its path the molecule comes near its periodic image, so the values include that contact."]}}, "other_reactions": [{"equation": "Hf(NMe₂)₄ → HfC₈H₂₄N₄*, with new covalent bonds, with further changes of bonds", "doubts": ["Some of these results are doubtful; see the notes after them."], "r²SCAN+rVV10": {"reaction_energy_eV": -2.14}, "notes_on_the_results": {"doubts": ["Bonds other than its own changed too, and the energies include that.", "Its reaction energy is that of a lower form of the product, to which no way was calculated."]}}], "notes_on_the_results": {"doubts": ["The bound molecule has a bond far longer than in the gas (Hf–N, by 20%), so it's only loosely called whole."]}}}, "inhibitor_on_the_clean_surfaces": {"Ru(0001)": {"cell": "1.01 nm², 64 atoms before the gas, 3×3 k-points and 540 eV", "whole_molecule": {"held_by": "1 bond between its O and the face's Ru", "shortest_distances_Å": {"its O to the face's Ru": 2.13}, "its_most_stretched_bond": "O–H, by 4%", "bader_charge_of_the_bound_molecule_e": -0.05, "binding_energy_eV": {"r²SCAN+rVV10": -1.27, "rev-vdW-DF2": -1.05, "optB88-vdW": -1.12, "spread": "0.22 eV (17%)"}, "vibrations": "calculated", "desorption": {"log10_prefactor_per_second_at_250_C": 17.4, "log10_rate_constant_per_second": {"r²SCAN+rVV10": [3.0, 5.8, 7.6], "rev-vdW-DF2": [5.6, 7.9, 9.4], "optB88-vdW": [4.8, 7.2, 8.8], "spread": [2.6, 2.1, 1.8]}}}, "fastest_reaction_by_r²SCAN+rVV10_at_250_C": {"equation": "tBuCOOH → O₂CtBu* + H*, by O–H scission", "doubts": ["Some of these results are doubtful; see the notes after them."], "sort": "scission of its O–H bond", "lengths_at_its_top_Å": {"O–H, parting": 1.26}, "bader_charge_of_the_gas's_atoms_at_its_end_e": -0.88, "vibrations": "calculated", "log10_prefactor_per_second_at_250_C": 12.9, "notes_on_the_results": {"doubts": ["Its reaction energy is that of a lower form of the product, to which no way was calculated."]}}, "other_reactions": [{"equation": "tBuCOOH → C₅H₉O₂* + H*, by C–H scission"}]}, "Si₃N₄": {"cell": "1.16 nm², 105 atoms before the gas, 1×1 k-points and 540 eV", "whole_molecule": {"held_by": "1 hydrogen bond between its H and the face's N and 2 hydrogen bonds between its O and the face's H", "shortest_distances_Å": {"its H to the face's N": 1.59, "its O to the face's H": 1.98}, "its_most_stretched_bond": "O–H, by 8%", "bader_charge_of_the_bound_molecule_e": -0.09, "binding_energy_eV": {"r²SCAN+rVV10": -1.08, "rev-vdW-DF2": -0.99, "optB88-vdW": -1.14, "HSE06-D3(BJ)": -1.09, "ωB97M-V": -1.02, "spread": "0.15 eV (14%)"}, "vibrations": "calculated", "desorption": {"log10_prefactor_per_second_at_250_C": 17.9, "log10_rate_constant_per_second": {"r²SCAN+rVV10": [5.8, 8.1, 9.7], "rev-vdW-DF2": [6.8, 8.9, 10.4], "optB88-vdW": [5.1, 7.5, 9.2], "HSE06-D3(BJ)": [5.6, 8.0, 9.6], "ωB97M-V": [6.5, 8.7, 10.1], "spread": [1.7, 1.4, 1.2]}}}, "fastest_reaction_by_r²SCAN+rVV10_at_250_C": {"equation": "NH₂* + tBuCOOH → O₂CtBu* + NH₃", "sort": "condensation of its O–H with the face's N–H group", "lengths_at_its_top_Å": {"O–H, parting": 2.84, "H–N, forming": 1.02, "Si–O, forming": 1.76}, "reaction_energy_with_the_by_product_in_the_gas_eV": {"r²SCAN+rVV10": -0.66, "rev-vdW-DF2": -0.59, "optB88-vdW": -0.74, "HSE06-D3(BJ)": -0.66, "ωB97M-V": -0.71, "spread": "0.15 eV (23%)"}, "the_same_with_the_product_settled_to_a_lower_form_which_the_rates_do_not_use_eV": {"r²SCAN+rVV10": -0.81, "rev-vdW-DF2": -0.72, "optB88-vdW": -0.88, "HSE06-D3(BJ)": -0.81, "ωB97M-V": -0.85, "spread": "0.16 eV (20%)"}, "desorption_barrier_of_the_by_product_eV": {"r²SCAN+rVV10": 0.42, "rev-vdW-DF2": 0.35, "optB88-vdW": 0.4, "HSE06-D3(BJ)": 0.42, "ωB97M-V": 0.41, "spread": "0.07 eV (17%)"}, "vibrations": "calculated", "log10_prefactor_per_second_at_250_C": 13.1}, "other_reactions": [{"equation": "tBuCOOH → O₂CtBu* + H*, by O–H scission, opening one of the face's Si–N bonds", "notes_on_the_results": {"doubts": ["At 250 °C its product mostly falls back."]}}]}}, "inhibitor_layers": {"Ru(0001)": {"form": "a layer of C₅H₉O₂ from tBuCOOH, held by O–Ru bonds (tBuCOOH → C₅H₉O₂* + ½ H₂)", "molecules_in_the_cell": 6, "molecules_per_nm2": 3.8, "height_Å": 5.9, "bonds_to_the_face": {"O–Ru": {"for_each_molecule": 2.0, "mean_Å": 2.1}}, "share_of_the_face_hidden_from_above": 0.93, "widest_opening_from_above_Å": 3.1, "widest_opening_with_one_missing_Å": 3.4, "energy_of_adding_the_first_eV": {"r²SCAN+rVV10": -1.71, "rev-vdW-DF2": -1.48, "optB88-vdW": -1.61, "spread": "0.23 eV (13%)"}, "loss_by_heat": {"equation": "C₅H₉O₂* → C₅H₉O* + O*", "doubts": ["An acid's layer on a metal may also decompose by C–H scission, which wasn't searched, and so may go far sooner than this.", "Some of these results are doubtful; see the notes after them."], "reaction_energy_eV": {"r²SCAN+rVV10": 0.44, "rev-vdW-DF2": 0.44, "optB88-vdW": 0.48, "spread": "0.04 eV (9%)"}, "vibrations": "calculated and estimated", "log10_rate_of_crossing_its_top_per_molecule_per_second": {"r²SCAN+rVV10": [2.8, 4.8, 6.1], "rev-vdW-DF2": [3.3, 5.2, 6.5], "optB88-vdW": [2.4, 4.4, 5.9], "spread": [0.9, 0.8, 0.6]}, "notes_on_the_results": {"doubts": ["By r²SCAN+rVV10 at 250 °C its product mostly falls back, so its rate of crossing is an upper limit on its decomposing by this path.", "In C₅H₉O₂* → C₅H₉O* + O* nothing was followed to the gas. Its products lie where the path ended, which may be far above their lowest places. So the molecule may decompose nearly as fast as it crosses that top.", "The layer is crowded, in that its weakest molecule gains 0.6 eV less than a lone one in r²SCAN+rVV10. Any one molecule's loss can relieve that, so a fast loss may only thin the layer."]}}, "loss_by_H₂O": {"equation": "C₅H₉O₂* + H₂O → tBuCOOH + OH* (one of its paths)", "doubts": ["Some of these results are doubtful; see the notes after them."], "reaction_energy_with_the_by_product_in_the_gas_eV": {"r²SCAN+rVV10": 0.84, "rev-vdW-DF2": 0.57, "optB88-vdW": 0.8, "spread": "0.27 eV (32%)"}, "vibrations": "calculated", "notes_on_the_results": {"doubts": ["The layer is crowded, in that its weakest molecule gains 0.6 eV less than a lone one in r²SCAN+rVV10. Any one molecule's loss can relieve that, so a fast loss may only thin the layer."]}}}, "Si₃N₄": {"form": "a layer of C₅H₉O₂ from tBuCOOH, held by O–Si bonds, in place of some of the face's NH₂ (tBuCOOH + NH₂* → C₅H₉O₂* + NH₃)", "molecules_in_the_cell": 4, "molecules_per_nm2": 3.4, "height_Å": 4.2, "bonds_to_the_face": {"O–Si": {"for_each_molecule": 1.0, "mean_Å": 1.69}}, "hydrogen_bonds": {"the face's N–H to its O": {"for_each_molecule": 0.5, "mean_Å": 2.23}}, "share_of_the_face_hidden_from_above": 0.94, "widest_opening_from_above_Å": 0.9, "widest_opening_with_one_missing_Å": 4.2, "face's_protons_left_in_the_cell": {"N–H": 7}, "energy_of_adding_the_first_eV": {"r²SCAN+rVV10": -0.86, "rev-vdW-DF2": -0.8, "optB88-vdW": -0.97, "HSE06-D3(BJ)": -0.87, "ωB97M-V": -0.93, "spread": "0.17 eV (20%)"}, "loss_by_heat": {"equation": "C₅H₉O₂* + H* → tBuCOOH", "doubts": ["Some of these results are doubtful; see the notes after them."], "reaction_energy_with_the_by_product_in_the_gas_eV": {"r²SCAN+rVV10": 3.91, "rev-vdW-DF2": 3.59, "optB88-vdW": 3.92, "HSE06-D3(BJ)": 3.92, "ωB97M-V": 4.08, "spread": "0.49 eV (13%)"}, "vibrations": "calculated", "log10_rate_per_molecule_per_second": {"r²SCAN+rVV10": [-26.4, -17.7, -12.0], "rev-vdW-DF2": [-22.6, -14.9, -10.0], "optB88-vdW": [-26.6, -17.9, -12.0], "HSE06-D3(BJ)": [-26.6, -17.9, -12.2], "ωB97M-V": [-28.5, -19.4, -13.2], "spread": [5.9, 4.5, 3.2]}, "notes_on_the_results": {"doubts": ["One of its bonds parts where no saddle was located, so its saddle is that of another stage.", "The layer is crowded, in that its weakest molecule gains 0.5 eV less than a lone one in r²SCAN+rVV10. Any one molecule's loss can relieve that, so a fast loss may only thin the layer."]}}, "loss_by_H₂O": {"equation": "C₅H₉O₂* + H₂O → tBuCOOH + OH*", "doubts": ["Some of these results are doubtful; see the notes after them."], "reaction_energy_with_the_by_product_in_the_gas_eV": {"r²SCAN+rVV10": 0.04, "rev-vdW-DF2": 0.0, "optB88-vdW": 0.23, "HSE06-D3(BJ)": 0.06, "ωB97M-V": 0.18, "spread": "0.23 eV"}, "vibrations": "calculated", "notes_on_the_results": {"doubts": ["A stretch of its way has no located saddle, and a higher one may lie there.", "The layer is crowded, in that its weakest molecule gains 0.5 eV less than a lone one in r²SCAN+rVV10. Any one molecule's loss can relieve that, so a fast loss may only thin the layer."]}}}}, "precursor_on_a_full_layer": {"Ru(0001)": {"note": "These take the layer as given, though r²SCAN+rVV10 doesn't show it to stay at 150 or 250 or 350 °C.", "cell": "1.57 nm², with 196 atoms in the slab and its layer, 2×2 k-points and a cutoff of 540 eV", "whole_molecule": {"held_by": "no bond or hydrogen bond, going by distances", "shortest_distances_Å": {"its H to an inhibitor's H": 2.19}, "height_of_its_Hf_above_the_undisturbed_layer's_highest_heavy_atom_Å": 3.6, "bader_charge_of_the_bound_molecule_e": 0.01, "binding_energy_eV": {"r²SCAN+rVV10": -0.68, "rev-vdW-DF2": -0.57, "optB88-vdW": -0.87, "spread": "0.30 eV (44%)"}, "vibrations": "estimated", "desorption": {"log10_rate_constant_per_second": {"r²SCAN+rVV10": [12.3, "at once", "at once"], "rev-vdW-DF2": ["at once", "at once", "at once"], "optB88-vdW": [10.0, 11.8, 12.9]}}}, "fastest_reaction_by_r²SCAN+rVV10_at_250_C": {"equation": "Hf(NMe₂)₄ → C₈H₂₃HfN₄* + H*, by C–H scission", "doubts": ["Some of these results are doubtful; see the notes after them."], "sort": "scission of one of its C–H bonds", "lengths_at_its_top_Å": {"C–H, parting": 1.79}, "reaction_energy_eV": {"r²SCAN+rVV10": 0.28, "rev-vdW-DF2": 0.54, "optB88-vdW": 0.19, "spread": "0.35 eV (125%)"}, "vibrations": "estimated", "log10_prefactor_per_second_at_250_C": 9.5, "notes_on_the_results": {"doubts": ["By r²SCAN+rVV10 at 250 °C its H could return within a second, so its rate holds only if that H is carried off."]}}, "other_reactions": [{"equation": "[C₅H₉O₂]* + Hf(NMe₂)₄ → NMe₂* + [C₅H₉O₂]Hf(NMe₂)₃*, where the inhibitor's group is in square brackets", "doubts": ["Some of these results are doubtful; see the notes after them."], "r²SCAN+rVV10": {"reaction_energy_eV": -0.91}, "notes_on_the_results": {"doubts": ["Its product is a neutral HfC₁₁H₂₇N₃O₂ with no bond to the face or the layer, which could desorb. That wasn't calculated, so its rate isn't that of anything's staying, and leaves out any escape before that product falls back.", "Its product's acid group has another O that could also bond to the Hf. That chelate wasn't searched for, and may be lower."]}}]}, "Si₃N₄": {"cell": "1.16 nm², with 157 atoms in the slab and its layer, 1×1 k-points and a cutoff of 540 eV", "not_searched": ["The clean face's reaction Hf(NMe₂)₄ → HfC₈H₂₄N₄*, with new covalent bonds, with further changes of bonds wasn't searched here."], "whole_molecule": {"held_by": "no bond or hydrogen bond, going by distances", "shortest_distances_Å": {"its Hf to an inhibitor's H": 3.44}, "height_of_its_Hf_above_the_undisturbed_layer's_highest_heavy_atom_Å": 2.9, "bader_charge_of_the_bound_molecule_e": 0.01, "binding_energy_eV": {"r²SCAN+rVV10": -0.65, "rev-vdW-DF2": -0.58, "optB88-vdW": -0.89, "HSE06-D3(BJ)": -0.67, "ωB97M-V": -0.76, "spread": "0.31 eV (48%)"}, "vibrations": "estimated", "desorption": {"log10_rate_constant_per_second": {"r²SCAN+rVV10": [12.6, "at once", "at once"], "rev-vdW-DF2": ["at once", "at once", "at once"], "optB88-vdW": [9.9, 11.7, 12.8], "HSE06-D3(BJ)": [12.4, "at once", "at once"], "ωB97M-V": [11.4, 12.9, "at once"]}}}}}, "precursor_on_a_layer_with_one_molecule_missing": {"Ru(0001)": {"note": "These take the layer as given, though r²SCAN+rVV10 doesn't show it to stay at 150 or 250 or 350 °C.", "cell": "1.57 nm², with 180 atoms in the slab and its layer, 2×2 k-points and a cutoff of 540 eV", "whole_molecule": {"held_by": "no bond or hydrogen bond, going by distances", "shortest_distances_Å": {"its Hf to an inhibitor's H": 2.85}, "height_of_its_Hf_above_the_undisturbed_layer's_highest_heavy_atom_Å": 1.2, "bader_charge_of_the_bound_molecule_e": 0.01, "binding_energy_eV": {"r²SCAN+rVV10": -1.19, "rev-vdW-DF2": -0.84, "optB88-vdW": -1.27, "spread": "0.43 eV (36%)"}, "vibrations": "estimated", "desorption": {"log10_prefactor_per_second_at_250_C": 19.1, "log10_rate_constant_per_second": {"r²SCAN+rVV10": [6.3, 8.7, 10.4], "rev-vdW-DF2": [10.4, 12.1, "at once"], "optB88-vdW": [5.3, 8.0, 9.7], "spread": [5.1, 4.1, null]}}}, "fastest_reaction_by_r²SCAN+rVV10_at_250_C": {"equation": "Hf(NMe₂)₄ → C₈H₂₃HfN₄* + H*, by C–H scission", "doubts": ["Some of these results are doubtful; see the notes after them."], "sort": "scission of one of its C–H bonds", "lengths_at_its_top_Å": {"C–H, parting": 1.76}, "reaction_energy_eV": {"r²SCAN+rVV10": -0.88, "rev-vdW-DF2": -0.31, "optB88-vdW": -0.62, "spread": "0.57 eV (65%)"}, "vibrations": "estimated", "log10_prefactor_per_second_at_250_C": 10.5, "notes_on_the_results": {"doubts": ["By r²SCAN+rVV10 at 250 °C its H could return within a second, so its rate holds only if that H is carried off.", "The search moved inhibitors by up to 2.1 Å across the face, and the energies include that. No barrier to those moves was calculated, so the layer may block more than this shows."]}}, "other_reactions": [{"equation": "[C₅H₉O₂]* + Hf(NMe₂)₄ → NMe₂* + [C₅H₉O₂]Hf(NMe₂)₃*, where the inhibitor's group is in square brackets", "doubts": ["Some of these results are doubtful; see the notes after them."], "r²SCAN+rVV10": {"reaction_energy_eV": -0.77}, "notes_on_the_results": {"doubts": ["Its product is a neutral HfC₁₁H₂₇N₃O₂ with no bond to the face or the layer, which could desorb. That wasn't calculated, so its rate isn't that of anything's staying, and leaves out any escape before that product falls back.", "Its product's acid group has another O that could also bond to the Hf. That chelate wasn't searched for, and may be lower."]}}]}, "Si₃N₄": {"cell": "1.16 nm², with 144 atoms in the slab and its layer, 1×1 k-points and a cutoff of 540 eV", "not_searched": ["The clean face's reaction Hf(NMe₂)₄ → HfC₈H₂₄N₄*, with new covalent bonds, with further changes of bonds wasn't searched here."], "whole_molecule": {"held_by": "no bond or hydrogen bond, going by distances", "shortest_distances_Å": {"its H to an inhibitor's H": 2.28}, "height_of_its_Hf_above_the_undisturbed_layer's_highest_heavy_atom_Å": 1.9, "bader_charge_of_the_bound_molecule_e": 0.01, "binding_energy_eV": {"r²SCAN+rVV10": -0.76, "rev-vdW-DF2": -0.72, "optB88-vdW": -1.08, "HSE06-D3(BJ)": -0.83, "ωB97M-V": -0.84, "spread": "0.36 eV (47%)"}, "vibrations": "estimated", "desorption": {"log10_prefactor_per_second_at_250_C": 19.1, "log10_rate_constant_per_second": {"r²SCAN+rVV10": [11.4, 12.9, "at once"], "rev-vdW-DF2": [11.9, "at once", "at once"], "optB88-vdW": [7.6, 9.8, 11.3], "HSE06-D3(BJ)": [10.5, 12.2, "at once"], "ωB97M-V": [10.4, 12.1, "at once"], "spread": [4.3, null, null]}}}, "fastest_reaction_by_r²SCAN+rVV10_at_250_C": {"equation": "N–H* + Hf(NMe₂)₄ → N–Hf(NMe₂)₃* + HNMe₂", "sort": "exchange of its NMe₂ with the face's N–H", "lengths_at_its_top_Å": {"N–H, parting": 2.01, "H–N, forming": 1.04, "Hf–N, forming": 3.3}, "reaction_energy_with_the_by_product_in_the_gas_eV": {"r²SCAN+rVV10": 0.84, "rev-vdW-DF2": 1.28, "optB88-vdW": 0.88, "HSE06-D3(BJ)": 0.91, "ωB97M-V": 0.52, "spread": "0.76 eV (90%)"}, "desorption_barrier_of_the_by_product_eV": "The products lie under 0.1 eV higher apart than where the path ended, which may be a strained state.", "vibrations": "estimated", "log10_prefactor_per_second_at_250_C": 7.3}}}, "comparison": {"about": "These are calculated steps on ideal slabs, and no forecast of whether or where a film grows, even where the methods agree. A rule that we built on such steps called 22 of 50 published cases of selective deposition rightly (44%), where always saying “no selectivity” gets 25. What follows comes from the same states as the rates above. The precursor's uptake is how often an empty site gains it for at least a second. Where the bound molecule stays that long, every collision is assumed to count, less any that a calculated saddle before that state turns back. Otherwise it's the collisions times the chance of its likeliest reaction that leaves its central atom there. It has a range where a product can fall back or carry that atom off, or where the whole molecule, if it ignored its neighbours, would fill most sites but leaves within a second, as the further step that uses that state up takes a second or no time. Where r²SCAN+rVV10 has a by-product leave within that second, its calculated exit is the further step, and gives no range. By our own criterion the inhibitor stays where a lone molecule takes the layer's form within 100 s at 100 Pa, and then can't return to the gas within a second. A form that loses an H to a metal, or an acidic one to a bare metallic nitride's N or a metal's adsorbed O (whose hop to the metal is assumed), stays instead unless it's over 0.2 eV uphill in free energy, with that H adsorbed or gone as H₂ at 0.1 Pa, and always where we lack the H's energy. The layer is then taken to be complete, unless heat removes one of its molecules, or takes one over the top of a scission on a metal (other than a β hydrogen's), within a second, which may only thin it, and the precursor then has no rate. Nor has it where a form that wouldn't last crosses such a top, or loses one of two fragments other than H, sooner than it returns to the gas. Otherwise, where no form stays the surface is taken to be clean, though a few molecules may still break there, and where only another form does, whose layer wasn't calculated, the precursor has no rate. A layer is full by our own cut-off on what a further molecule gains, and a missing molecule's site is as it was before the inhibitor came. Further bonds, cross-links and reactions of a molecule's leftover ligands are left out, and only a few sorts of loss were searched. A form that has given off a by-product is assumed not to return, though on a hydroxylated oxide it might, by taking a neighbouring OH's proton.", "the_inhibitor's_fate": {"Ru(0001)": {"note": "These leave out a possible way of decomposing, which wasn't searched.", "r²SCAN+rVV10": ["thins or decomposes", "thins or decomposes", "thins or decomposes"], "rev-vdW-DF2": ["thins or decomposes", "thins or decomposes", "thins or decomposes"], "optB88-vdW": ["thins or decomposes", "thins or decomposes", "thins or decomposes"]}, "Si₃N₄": {"r²SCAN+rVV10": ["stays", "stays", "stays"], "rev-vdW-DF2": ["stays", "stays", "stays"], "optB88-vdW": ["stays", "stays", "stays"], "HSE06-D3(BJ)": ["stays", "stays", "stays"], "ωB97M-V": ["stays", "stays", "stays"]}}, "log10_of_the_precursor's_uptake_on_Ru(0001)_over_that_on_Si₃N₄": {"without the inhibitor": {"r²SCAN+rVV10": [0.8, 2.3, 3.5], "rev-vdW-DF2": [3.5, 4.9, 5.8], "optB88-vdW": [0.3, 1.9, 3.3], "spread": [3.2, 3.0, 2.5]}}, "at_250_C": {"the inhibitor": "By r²SCAN+rVV10, on Ru(0001) the inhibitor thins or decomposes, and on Si₃N₄ it stays. On Ru(0001) heat breaks up a better-held molecule of the layer in very roughly 10^-5 s (C₅H₉O₂* → C₅H₉O* + O*, +0.4 eV), though its fragments may rejoin. What that leaves can differ from the calculated gap. On Ru(0001) H₂O removes a better-held molecule of the layer in about 10^0 s (C₅H₉O₂* + H₂O → tBuCOOH + OH* (one of its paths), +0.8 eV), which may only thin it, as it's crowded. What that leaves can differ from the calculated gap.", "without the inhibitor": "By r²SCAN+rVV10, on Ru(0001) the precursor binds by 4.0 eV and stays, and is assumed to be taken up at every collision, which is an upper limit, as any barrier on its way in is left out. On Si₃N₄ the precursor is taken up by reacting (N–H* + Hf(NMe₂)₄ → N–Hf(NMe₂)₃* + HNMe₂), at about 10^2 s⁻¹. Its calculated uptake is at least tenfold faster on Ru(0001) by all 3 methods. It's over 1 s⁻¹ on both by r²SCAN+rVV10 and optB88-vdW."}}, "run_times": {"about": "Measured hours of all the calculations that this pair draws on, most of which other records share. A card is a GPU.", "programs": ["dft", "dft", "PET-MAD-S 1.6.0", "dft-python", "simple-dftd3 1.7"], "r²SCAN+rVV10": {"core_hours": 2355.48}, "rev-vdW-DF2": {"core_hours": 301.93}, "optB88-vdW": {"core_hours": 353.68}, "HSE06-D3(BJ)": {"core_hours": 17.04, "card_hours": 0.16}, "ωB97M-V": {"core_hours": 44.71, "card_hours": 0.35}, "searches, and other runs": {"core_hours": 1101.88, "card_hours": 0.31}}}